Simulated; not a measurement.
{"formula": "C10H10N2O4", "space_group": "P2_1/c", "property": "band gap", "method": {"name": "HSE06, without phonons or spin–orbit coupling, but for the values that name the coupling", "program": "dft", "known_error": ""}, "structure": {"cell": {"a": 10.344, "b": 4.352, "c": 12.341, "beta": 113.49}, "sites": [["C", "4e", 0.0604, 0.014, 0.4913], ["C", "4e", 0.0877, 0.6817, 0.902], ["C", "4e", 0.1687, 0.223, 0.5567], ["C", "4e", 0.256, 0.6895, 0.3251], ["C", "4e", 0.4079, 0.7379, 0.8535], ["H", "4e", 0.1874, 0.7471, 0.2344], ["H", "4e", 0.2388, 0.0497, 0.8425], ["H", "4e", 0.4214, 0.4973, 0.8357], ["H", "4e", 0.4445, 0.6224, 0.298], ["H", "4e", 0.474, 0.7121, 0.4456], ["O", "4e", 0.0056, 0.6255, 0.3431], ["O", "4e", 0.212, 0.6186, 0.9015], ["N", "4e", 0.2631, 0.1131, 0.102]], "relaxed_in": "r²SCAN+rVV10", "starting_structure": "a measured one from the Crystallography Open Database"}, "values": {"band_gap_eV": 3.42, "gap_type": "direct", "valence_top_at": "Γ", "conduction_bottom_at": "Γ", "least_direct_gap_eV": 3.42, "band_gap_with_spin_orbit_eV": 3.42}, "ground_state": {"method": "r²SCAN+rVV10", "program": "dft", "energy_above_hull_meV_per_atom": 317, "band_gap_eV": 2.28, "magnetic_order": "none"}, "notes_on_the_results": {"notes": ["Spin–orbit coupling doesn't change the gap in r²SCAN on this structure, and so is taken not to change HSE06's.", "The remaining notes are on the crystal's structure and ground state.", "Its volume ends 7% smaller than in the measured structure from which it began. The calculation leaves out thermal and zero-point expansion.", "Another structure of this formula, a measured one (COD 2218458) in space group P2_12_12_1, made of separate C₅H₅O₂N molecules, lies 143 meV per atom below the crystal."]}, "run_times": {"this_property": ["HSE06 single point with band energies (52 atoms, 18 k-points, bands at 7 k-points): 26 s on 16 vCPUs (AMD EPYC).", "r²SCAN single point (52 atoms, 18 k-points): 15 s on 4 vCPUs (AMD EPYC).", "r²SCAN single point (52 atoms, 72 k-points): 16 s on 16 vCPUs (AMD EPYC).", "r²SCAN single point with band energies, 2 runs (52 atoms, 18 k-points): 7 s (bands at 13 k-points) and 15 s (bands at 73 k-points) on 16 vCPUs (AMD EPYC).", "r²SCAN+SOC single point with band energies (52 atoms, 18 k-points, with a search for the band edges over many further k-points): 32 s on 16 vCPUs (AMD EPYC).", "Together these used 27 vCPU-minutes.", "Of these, the runs added for a study of the band edges with spin–orbit coupling (methods run: r²SCAN, r²SCAN+SOC) used 20 vCPU-minutes.", "A calculation may also rest on runs that weren't added for it."]}}